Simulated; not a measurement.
{"material": "amorphous SiO₂/largely crystalline HfO₂ with an oxide layer of 75% Ra and 25% Y", "family": "dipole layers between amorphous silica and largely crystalline hafnia", "design": {"dopant": "Ra", "codopant": "Y", "share": 25}, "added_cations_1e14_per_cm2": {"Ra": 5.44, "Y": 1.81}, "method": "Learned potentials made this structure. NEP89 quenched the two films, and PET-MAD relaxed them, and then, with every mass set to 25 u, melted the middle of the stack at 5000 K, held it at 3200 K for 4.5 ps, cooled it to 1400 K in 9 ps and then to 100 K, and relaxed it. r²SCAN at 500 eV (PAW, Γ point, dipole correction) then relaxed it for up to 12 steps, towards 0.12 eV/Å. Atoms tagged 0 stayed where the potentials put them, and those tagged 2 moved as one body. The undoped stacks' and crystalline oxides' values were calculated beforehand in the DFT code, with the same PAW files. A threshold shift is the vacuum step of a blank, which is the same stack with a layer of HfO₂, less this stack's.", "check_against_measurements": "This method missed its check: for six elements, differences between mean shifts were 0.32 V off, where 0.25 was allowed and predicting no change gives 0.44. That supports a large change's direction, and not its size. The other quantities are unchecked. No measured shift was compared for Ra. Measured with Y alone, in other stacks: −0.14 V for 0.1 nm of its oxide, and −0.22 V for 0.7 nm (Zheng et al., IEEE Transactions on Electron Devices, 2022).", "limits": "There is no silicon channel, gate metal or fixed charge, and the layer was put at the interface by hand. The potentials have no explicit long-range electrostatics. PET-MAD's energies favour large dipoles more than r²SCAN's do, so it probably exaggerates differences between layers. The slab's free faces can set its gap. The melt's height is fixed by an assumed volume for each oxide, which the added thickness mostly repeats.", "note": "This is one small glass. Its step scatters from glass to glass by 0.6 to 1.2 V, depending on the layer, so only the mean of many is a prediction. A state's shares are as the DFT code divides it among the atoms, and another division would give other shares.", "zero_of_the_shifts": "The blank only adds HfO₂ to HfO₂, which should shift nothing, yet its vacuum step lies 0.26 ± 0.05 V from that of the stack with no layer, for an unknown cause. So the zero of these shifts is unsure by about that much, and those from the blank were mostly more negative than the measured ones.", "threshold_shift_of_all_cells_V": {"mean": -0.952, "standard_error": 0.089, "cells": 128, "mean_from_the_stack_with_no_layer": -0.687}, "r2SCAN": {"vacuum_step_hafnia_less_silica_eV": -0.216, "slab_gap_eV": 3.609, "highest_filled_state_shares": {"O": 0.94, "Si": 0.0, "Hf": 0.03, "Ra": 0.03, "Y": 0.0}, "lowest_empty_state_shares": {"O": 0.66, "Si": 0.13, "Hf": 0.01, "Ra": 0.1, "Y": 0.11}, "threshold_shift_V": -1.41, "largest_force_left_eV_per_angstrom": 0.369, "dopants": {"Ra": {"effective_coordination_number": 6.07, "oxygen_bond_angstrom": 2.834, "share_of_its_oxygens_on_Si": 0.48, "share_of_its_oxygens_on_Hf": 0.62}, "Y": {"effective_coordination_number": 5.26, "oxygen_bond_angstrom": 2.276, "share_of_its_oxygens_on_Si": 0.33, "share_of_its_oxygens_on_Hf": 0.67}}, "Si_O_Si_bridges": 43, "oxygens_on_one_Si": 10, "O_O_bonds": 0}, "structure_from_the_learned_potentials": {"cell_angstrom": [10.5, 10.5, 30.0], "elements": "O Si O O O O O O O O O O O Si Si Si O O Si Si O O O O Si Si O Si Si O Si O Si O O O O Si O Si Si O O O Si O O O O O Si O O O O O O O Si O Si O Si O O Si Si Si Si O O O O Hf O O O Hf O O O Hf O O Hf O O Hf Hf O O Hf O O O O Hf O O O O Hf Hf O Hf O Hf Hf O Hf O O O Hf O O Hf O O Hf O O O Hf Hf O Hf O O O O Hf Hf O O Hf O O O O O Hf O O Ra O Ra Y O O O Ra O O O Ra O O Y Ra Ra", "tags": "10011000111011110011001000001110011011000111110101101001111000011100110012112122211122112221111112212122222121121222112122112111221221122111222111111111111111111", "positions_angstrom": [[9.193, 8.835, 9.948], [8.002, 7.991, 6.099], [7.133, 3.147, 7.47], [7.919, 6.567, 9.568], [0.9, 8.835, 11.23], [8.863, 3.274, 5.562], [6.727, 7.056, 5.712], [1.797, 2.548, 8.549], [9.519, 6.925, 16.181], [3.351, 4.9, 16.32], [2.888, 8.11, 12.799], [3.029, 1.208, 6.635], [9.64, 0.254, 11.585], [5.423, 1.602, 10.792], [7.101, 2.665, 13.072], [3.147, 6.46, 13.103], [7.755, 9.486, 5.438], [6.931, 1.698, 5.213], [2.813, 6.112, 15.437], [7.204, 7.359, 13.875], [6.109, 5.636, 7.845], [7.339, 0.576, 7.574], [7.011, 2.279, 14.603], [2.779, 5.827, 8.451], [5.842, 5.8, 6.258], [6.678, 1.872, 8.341], [9.803, 2.257, 8.018], [6.895, 0.259, 6.015], [4.621, 9.194, 9.619], [7.176, 6.249, 15.137], [8.869, 6.011, 15.003], [10.271, 7.116, 8.23], [10.006, 3.238, 6.7], [0.788, 8.305, 18.447], [4.213, 5.363, 12.399], [5.298, 10.439, 6.017], [5.646, 5.48, 10.391], [5.81, 5.428, 12.059], [10.113, 4.796, 7.145], [2.876, 5.554, 6.851], [8.895, 7.682, 8.889], [6.806, 1.951, 9.932], [6.611, 4.184, 12.624], [5.077, 10.477, 10.544], [10.336, 9.811, 10.473], [0.461, 1.699, 13.243], [8.03, 8.326, 7.684], [0.115, 2.514, 10.634], [1.516, 6.285, 6.266], [4.264, 2.7, 10.629], [9.972, 1.836, 12.023], [4.183, 9.732, 8.183], [6.009, 1.637, 12.328], [0.881, 2.665, 6.05], [4.234, 6.1, 6.128], [0.507, 0.272, 9.347], [1.816, 7.052, 16.253], [3.282, 8.542, 10.222], [2.264, 7.974, 11.29], [3.01, 3.944, 6.658], [10.464, 6.344, 6.806], [6.355, 4.455, 5.443], [4.367, 0.51, 7.221], [2.046, 5.611, 14.009], [8.552, 2.519, 12.35], [6.332, 6.468, 9.233], [2.219, 2.569, 6.969], [7.271, 3.165, 5.857], [0.401, 1.897, 9.158], [5.67, 7.949, 9.428], [9.401, 7.14, 5.8], [5.075, 1.674, 8.123], [5.84, 8.437, 19.781], [9.199, 9.98, 24.359], [3.834, 7.137, 21.125], [0.535, 4.766, 20.652], [5.699, 8.517, 22.965], [8.857, 5.237, 20.694], [2.199, 0.74, 22.779], [2.2, 3.265, 22.967], [7.45, 0.774, 24.734], [4.066, 1.418, 17.759], [0.594, 7.371, 21.165], [3.693, 1.949, 15.954], [7.448, 7.398, 23.255], [3.948, 6.024, 24.726], [5.578, 1.046, 19.381], [2.282, 0.626, 20.696], [2.2, 9.982, 24.36], [3.95, 8.832, 24.786], [9.197, 0.734, 22.776], [5.838, 10.168, 20.764], [4.221, 4.679, 20.358], [5.248, 3.197, 18.286], [7.943, 10.131, 20.569], [7.618, 7.048, 21.137], [5.56, 2.975, 20.39], [3.95, 0.774, 24.73], [2.2, 8.515, 22.968], [9.259, 4.496, 15.014], [5.7, 5.991, 22.774], [3.838, 4.699, 18.289], [3.949, 2.149, 23.259], [9.199, 3.26, 22.97], [5.699, 4.734, 24.355], [7.446, 3.584, 24.785], [3.948, 7.401, 23.257], [0.599, 3.335, 19.217], [7.448, 8.832, 24.782], [0.334, 10.289, 17.98], [7.279, 2.067, 21.185], [0.45, 3.581, 24.785], [9.053, 3.384, 19.861], [5.7, 9.983, 24.359], [9.201, 8.511, 22.967], [0.446, 6.022, 24.735], [9.171, 1.298, 20.543], [6.868, 4.675, 20.393], [9.203, 5.984, 22.774], [2.054, 6.11, 20.769], [2.194, 5.989, 22.776], [3.95, 3.584, 24.785], [0.784, 0.174, 16.121], [0.344, 6.49, 17.673], [0.449, 7.395, 23.26], [5.252, 6.186, 18.439], [5.67, 6.41, 20.462], [0.593, 2.085, 21.093], [0.45, 8.831, 24.787], [7.449, 6.025, 24.726], [2.534, 3.052, 18.559], [2.199, 4.733, 24.358], [7.448, 2.147, 23.26], [9.017, 9.513, 18.045], [3.856, 2.067, 21.15], [0.45, 2.146, 23.259], [5.699, 3.266, 22.965], [0.31, 10.241, 20.295], [2.418, 0.433, 18.608], [10.07, 1.613, 18.568], [5.702, 0.74, 22.778], [9.199, 4.732, 24.359], [0.447, 0.772, 24.731], [0.16, 4.447, 17.612], [1.266, 2.913, 15.384], [6.377, 6.846, 12.565], [3.47, 8.46, 18.28], [3.316, 4.653, 10.161], [2.212, 5.96, 18.755], [3.996, 6.849, 14.564], [2.232, 6.335, 11.386], [7.71, 3.375, 16.946], [4.917, 10.253, 16.985], [3.768, 9.873, 20.787], [6.949, 8.845, 14.351], [10.24, 9.453, 14.237], [8.843, 7.005, 13.632], [9.266, 6.394, 19.102], [9.4, 8.487, 20.153], [6.942, 8.367, 17.255], [4.808, 0.147, 14.396]]}, "structure_after_r2SCAN": {"cell_angstrom": [10.5, 10.5, 30.0], "elements": "O Si O O O O O O O O O O O Si Si Si O O Si Si O O O O Si Si O Si Si O Si O Si O O O O Si O Si Si O O O Si O O O O O Si O O O O O O O Si O Si O Si O O Si Si Si Si O O O O Hf O O O Hf O O O Hf O O Hf O O Hf Hf O O Hf O O O O Hf O O O O Hf Hf O Hf O Hf Hf O Hf O O O Hf O O Hf O O Hf O O O Hf Hf O Hf O O O O Hf Hf O O Hf O O O O O Hf O O Ra O Ra Y O O O Ra O O O Ra O O Y Ra Ra", "tags": "10011000111011110011001000001110011011000111110101101001111000011100110012112122211122112221111112212122222121121222112122112111221221122111222111111111111111111", "positions_angstrom": [[9.214, 8.846, 9.93], [8.002, 7.991, 6.099], [7.133, 3.147, 7.47], [7.913, 6.574, 9.557], [0.947, 8.76, 11.207], [8.863, 3.274, 5.562], [6.727, 7.056, 5.712], [1.797, 2.548, 8.549], [9.461, 6.94, 16.316], [3.25, 4.934, 16.493], [2.877, 7.946, 12.763], [3.029, 1.208, 6.635], [9.73, 0.198, 11.645], [5.462, 1.616, 10.817], [7.148, 2.688, 13.096], [3.332, 6.495, 13.378], [7.755, 9.486, 5.438], [6.931, 1.698, 5.213], [2.754, 6.151, 15.616], [7.308, 7.389, 13.92], [6.109, 5.636, 7.845], [7.339, 0.576, 7.574], [6.994, 2.357, 14.636], [2.779, 5.827, 8.451], [5.842, 5.8, 6.258], [6.678, 1.872, 8.341], [9.803, 2.257, 8.018], [6.895, 0.259, 6.015], [4.631, 9.207, 9.635], [7.188, 6.272, 15.161], [8.869, 6.016, 15.112], [10.271, 7.116, 8.23], [10.006, 3.238, 6.7], [0.694, 8.37, 18.56], [4.288, 5.492, 12.498], [5.298, 10.439, 6.017], [5.645, 5.526, 10.42], [5.885, 5.483, 12.081], [10.113, 4.796, 7.145], [2.876, 5.554, 6.851], [8.895, 7.682, 8.889], [6.83, 1.96, 9.921], [6.672, 4.206, 12.589], [5.117, 10.497, 10.523], [10.389, 9.774, 10.501], [0.599, 1.708, 13.23], [8.03, 8.326, 7.684], [0.095, 2.492, 10.641], [1.516, 6.285, 6.266], [4.305, 2.715, 10.637], [10.04, 1.789, 12.07], [4.183, 9.732, 8.183], [6.064, 1.664, 12.333], [0.881, 2.665, 6.05], [4.234, 6.1, 6.128], [0.525, 0.261, 9.361], [1.717, 7.125, 16.321], [3.34, 8.529, 10.284], [2.267, 7.805, 11.226], [3.01, 3.944, 6.658], [10.464, 6.344, 6.806], [6.355, 4.455, 5.443], [4.367, 0.51, 7.221], [2.144, 5.632, 14.111], [8.615, 2.465, 12.43], [6.324, 6.478, 9.24], [2.219, 2.569, 6.969], [7.271, 3.165, 5.857], [0.398, 1.883, 9.175], [5.684, 7.966, 9.387], [9.401, 7.14, 5.8], [5.075, 1.674, 8.123], [5.824, 8.497, 19.931], [9.147, 10.048, 24.518], [3.781, 7.198, 21.277], [0.471, 4.837, 20.807], [5.647, 8.584, 23.125], [8.799, 5.304, 20.844], [2.147, 0.807, 22.938], [2.148, 3.332, 23.127], [7.398, 0.841, 24.894], [4.023, 1.455, 17.925], [0.544, 7.441, 21.324], [3.603, 1.953, 16.134], [7.396, 7.466, 23.415], [3.896, 6.092, 24.886], [5.527, 1.118, 19.611], [2.239, 0.709, 20.837], [2.148, 10.049, 24.52], [3.898, 8.9, 24.946], [9.145, 0.802, 22.935], [5.789, 10.197, 20.944], [4.17, 4.747, 20.51], [5.209, 3.25, 18.432], [7.867, 10.208, 20.855], [7.572, 7.111, 21.309], [5.527, 3.038, 20.55], [3.898, 0.842, 24.89], [2.148, 8.582, 23.128], [9.292, 4.513, 15.117], [5.648, 6.058, 22.933], [3.797, 4.741, 18.465], [3.897, 2.217, 23.419], [9.147, 3.327, 23.13], [5.647, 4.801, 24.515], [7.394, 3.652, 24.945], [3.896, 7.468, 23.417], [0.539, 3.405, 19.357], [7.396, 8.9, 24.942], [0.222, 10.341, 18.135], [7.249, 2.177, 21.358], [0.399, 3.649, 24.945], [8.987, 3.465, 19.998], [5.648, 10.05, 24.518], [9.149, 8.579, 23.127], [0.395, 6.09, 24.895], [9.125, 1.36, 20.698], [6.809, 4.758, 20.541], [9.151, 6.051, 22.934], [1.996, 6.173, 20.925], [2.142, 6.056, 22.936], [3.898, 3.651, 24.944], [0.47, 0.226, 16.245], [0.271, 6.542, 17.837], [0.397, 7.462, 23.42], [5.168, 6.26, 18.588], [5.617, 6.485, 20.601], [0.526, 2.164, 21.259], [0.398, 8.898, 24.946], [7.397, 6.093, 24.886], [2.483, 3.106, 18.773], [2.147, 4.8, 24.518], [7.396, 2.214, 23.42], [8.894, 9.63, 18.353], [3.792, 2.152, 21.316], [0.398, 2.214, 23.419], [5.647, 3.334, 23.124], [0.223, 10.328, 20.468], [2.341, 0.473, 18.748], [10.021, 1.702, 18.708], [5.65, 0.808, 22.938], [9.147, 4.799, 24.518], [0.395, 0.839, 24.89], [0.084, 4.496, 17.749], [1.196, 2.91, 15.516], [6.5, 6.883, 12.578], [3.434, 8.503, 18.522], [3.262, 4.668, 10.179], [2.137, 6.02, 18.903], [4.014, 6.933, 14.826], [2.125, 6.225, 11.108], [7.881, 3.275, 17.116], [4.946, 10.326, 17.195], [3.698, 9.946, 20.981], [7.024, 8.865, 14.388], [10.6, 9.256, 14.297], [8.939, 7.01, 13.734], [9.203, 6.471, 19.252], [9.302, 8.568, 20.348], [6.949, 8.313, 17.35], [5.048, 0.356, 14.616]]}, "run_times": ["melt and quench of 2 cells with the learned potential PET-MAD, 64 runs (161 atoms): 4,298 to 8,013 s each on 4 vCPUs (AMD EPYC).", "r²SCAN relaxation, 128 runs (161 atoms): 317 to 2,439 s each on 16 vCPUs (AMD EPYC, Intel Xeon).", "HSE06 single point, 4 runs (161 atoms): 705 to 939 s each on 16 vCPUs (AMD EPYC, Intel Xeon)."]}